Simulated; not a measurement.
{"material": "amorphous SiO₂/largely crystalline HfO₂ with an oxide layer of 50% Ba and 50% Pa", "family": "dipole layers between amorphous silica and largely crystalline hafnia", "design": {"dopant": "Ba", "codopant": "Pa", "share": 50}, "added_cations_1e14_per_cm2": {"Ba": 3.63, "Pa": 3.63}, "method": "Learned potentials made this structure. NEP89 quenched the two films, and PET-MAD relaxed them, and then, with every mass set to 25 u, melted the middle of the stack at 5000 K, held it at 3200 K for 4.5 ps, cooled it to 1400 K in 9 ps and then to 100 K, and relaxed it. r²SCAN at 500 eV (PAW, Γ point, dipole correction) then relaxed it for up to 12 steps, towards 0.12 eV/Å. Atoms tagged 0 stayed where the potentials put them, and those tagged 2 moved as one body. The undoped stacks' and crystalline oxides' values were calculated beforehand in the DFT code, with the same PAW files. A threshold shift is the vacuum step of a blank, which is the same stack with a layer of HfO₂, less this stack's.", "check_against_measurements": "This method missed its check: for six elements, differences between mean shifts were 0.32 V off, where 0.25 was allowed and predicting no change gives 0.44. That supports a large change's direction, and not its size. The other quantities are unchecked. No measured shift was compared for Ba. No measured shift was compared for Pa.", "limits": "There is no silicon channel, gate metal or fixed charge, and the layer was put at the interface by hand. The potentials have no explicit long-range electrostatics. PET-MAD's energies favour large dipoles more than r²SCAN's do, so it probably exaggerates differences between layers. The slab's free faces can set its gap. The melt's height is fixed by an assumed volume for each oxide, which the added thickness mostly repeats.", "note": "This is one small glass. Its step scatters from glass to glass by 0.6 to 1.2 V, depending on the layer, so only the mean of many is a prediction. A state's shares are as the DFT code divides it among the atoms, and another division would give other shares.", "zero_of_the_shifts": "The blank only adds HfO₂ to HfO₂, which should shift nothing, yet its vacuum step lies 0.26 ± 0.05 V from that of the stack with no layer, for an unknown cause. So the zero of these shifts is unsure by about that much, and those from the blank were mostly more negative than the measured ones.", "threshold_shift_of_all_cells_V": {"mean": -0.665, "standard_error": 0.073, "cells": 128, "mean_from_the_stack_with_no_layer": -0.401}, "r2SCAN": {"vacuum_step_hafnia_less_silica_eV": 0.135, "slab_gap_eV": 2.418, "highest_filled_state_shares": {"O": 0.92, "Si": 0.0, "Hf": 0.04, "Ba": 0.0, "Pa": 0.04}, "lowest_empty_state_shares": {"O": 0.09, "Si": 0.0, "Hf": 0.0, "Ba": 0.0, "Pa": 0.91}, "threshold_shift_V": -0.589, "largest_force_left_eV_per_angstrom": 0.116, "dopants": {"Ba": {"effective_coordination_number": 6.75, "oxygen_bond_angstrom": 2.757, "share_of_its_oxygens_on_Si": 0.48, "share_of_its_oxygens_on_Hf": 0.56}, "Pa": {"effective_coordination_number": 5.04, "oxygen_bond_angstrom": 2.143, "share_of_its_oxygens_on_Si": 0.32, "share_of_its_oxygens_on_Hf": 0.64}}, "Si_O_Si_bridges": 41, "oxygens_on_one_Si": 14, "O_O_bonds": 0}, "structure_from_the_learned_potentials": {"cell_angstrom": [10.5, 10.5, 30.0], "elements": "O O Si Si Si O O O Si O O Si O O Si O Si O Si Si O O O O O Si O Si O O O O Si O Si Si O O Si O O O O Si O O O O O O Si O O Si O O O O O O Si O Si O Si Si O O O Si Si O O O O O O O Hf O O Hf O Hf O Hf Hf O Hf O Hf Hf O O Hf O O O Hf O O O O O O Hf O O Hf O O Hf O O Hf O Hf O Hf O Hf Hf Hf O Hf O Hf O O O Hf O O O O O O O O O Hf O O Hf O Ba O Pa O O O O O Pa O Ba Pa Ba Ba Pa O O O O O O", "tags": "1110001110011001101110100001111000000010001001111010111100111110101110002211112111212211122112112221222112211121111121111221221112121211221111121111111111111111111111", "positions_angstrom": [[8.842, 10.385, 11.009], [10.424, 1.194, 9.433], [0.822, 5.77, 11.286], [5.177, 0.056, 6.912], [10.236, 8.836, 7.298], [8.065, 0.122, 8.611], [5.949, 9.977, 15.186], [1.889, 10.075, 10.35], [9.004, 9.431, 12.27], [1.141, 4.42, 7.691], [4.697, 5.555, 5.731], [2.031, 2.835, 11.846], [2.753, 1.832, 15.412], [2.021, 5.082, 5.326], [1.091, 3.98, 6.125], [10.388, 9.689, 13.048], [4.292, 7.657, 12.838], [6.965, 6.523, 6.874], [9.38, 10.465, 9.518], [4.693, 3.967, 9.249], [1.337, 6.214, 9.753], [5.476, 10.496, 8.475], [8.152, 6.822, 9.308], [4.266, 1.364, 6.513], [8.49, 2.088, 6.882], [3.159, 6.142, 5.857], [2.283, 10.496, 5.541], [5.329, 1.012, 9.729], [1.57, 4.352, 11.613], [2.126, 2.131, 10.422], [5.99, 4.081, 13.137], [9.384, 10.019, 6.502], [2.674, 8.983, 6.055], [4.204, 9.258, 6.632], [2.622, 1.268, 6.525], [8.585, 3.684, 6.538], [8.774, 4.814, 7.719], [2.877, 6.382, 7.444], [1.519, 0.95, 9.544], [6.706, 0.15, 6.305], [2.934, 7.616, 5.173], [1.292, 8.655, 6.886], [1.008, 2.202, 12.932], [8.154, 0.487, 7.033], [1.854, 2.555, 5.946], [8.89, 7.896, 11.715], [3.206, 4.539, 9.222], [1.592, 4.277, 18.89], [5.425, 4.275, 10.651], [9.471, 7.399, 7.105], [2.318, 2.613, 16.776], [7.084, 4.106, 5.947], [7.185, 5.97, 11.632], [6.656, 8.908, 14.178], [4.388, 0.196, 10.781], [6.428, 1.526, 10.816], [10.009, 3.853, 5.692], [5.543, 4.683, 8.095], [3.387, 8.308, 11.652], [9.711, 5.519, 11.04], [8.485, 6.555, 10.877], [2.259, 9.05, 17.513], [3.125, 9.873, 11.384], [2.164, 1.002, 8.085], [5.841, 5.149, 11.94], [2.068, 5.464, 8.507], [3.538, 2.852, 12.499], [4.626, 6.156, 12.303], [1.751, 1.583, 17.921], [8.352, 6.4, 7.737], [6.032, 5.204, 6.621], [10.206, 9.215, 8.878], [9.307, 3.288, 23.182], [1.801, 10.149, 22.564], [2.21, 10.255, 19.66], [2.243, 6.847, 18.863], [4.494, 0.36, 18.306], [7.78, 8.798, 21.079], [3.244, 8.549, 23.012], [1.232, 3.751, 16.308], [7.583, 4.367, 21.1], [3.522, 8.695, 19.143], [9.886, 8.632, 24.827], [5.713, 3.691, 21.753], [1.832, 1.554, 24.488], [3.013, 1.512, 22.826], [3.497, 1.685, 19.343], [4.99, 5.673, 21.945], [5.991, 10.14, 17.172], [4.061, 3.331, 22.978], [8.618, 1.369, 22.978], [0.583, 0.09, 20.9], [0.009, 0.754, 15.914], [6.742, 4.705, 23.723], [5.857, 10.386, 21.804], [2.888, 8.063, 21.062], [9.698, 6.982, 22.941], [7.144, 7.695, 24.754], [5.869, 6.569, 23.802], [9.95, 8.681, 17.448], [9.812, 10.124, 22.687], [1.436, 3.504, 22.689], [1.913, 8.6, 24.642], [6.797, 1.98, 22.171], [3.606, 3.151, 17.674], [0.558, 6.875, 24.402], [1.655, 6.764, 22.704], [6.988, 0.473, 20.04], [5.996, 7.272, 20.794], [2.396, 5.081, 20.975], [1.824, 4.979, 24.712], [0.593, 5.417, 17.465], [4.79, 6.574, 19.347], [9.75, 1.69, 21.241], [3.546, 5.058, 18.845], [7.254, 8.801, 17.816], [8.651, 5.192, 22.943], [5.236, 9.08, 20.206], [0.795, 3.572, 20.665], [6.965, 1.816, 13.958], [1.172, 6.812, 20.625], [2.955, 5.125, 23.003], [0.444, 3.337, 24.383], [9.907, 0.237, 19.1], [8.314, 8.492, 23.348], [9.828, 1.372, 24.67], [0.724, 10.273, 17.536], [10.078, 5.126, 21.191], [10.171, 6.458, 19.104], [7.311, 10.285, 23.346], [2.985, 7.685, 16.204], [9.848, 5.163, 24.723], [7.349, 3.725, 18.499], [5.328, 8.34, 22.565], [7.352, 6.783, 22.358], [4.588, 3.562, 19.994], [3.874, 6.715, 24.064], [4.239, 10.473, 23.25], [1.275, 6.537, 15.992], [4.422, 1.206, 21.114], [8.634, 5.036, 19.447], [1.945, 1.863, 20.899], [4.639, 8.406, 17.236], [0.62, 10.222, 24.276], [7.475, 6.68, 19.425], [9.932, 7.521, 14.58], [3.687, 7.395, 14.317], [1.371, 0.449, 14.209], [3.705, 5.786, 16.885], [1.746, 9.173, 15.124], [0.146, 8.608, 20.562], [9.195, 5.154, 17.08], [7.238, 7.604, 14.881], [5.53, 1.953, 12.765], [7.422, 1.131, 17.355], [6.364, 6.366, 16.943], [8.819, 8.574, 19.21], [2.649, 4.896, 14.199], [8.734, 2.742, 15.764], [8.097, 1.907, 19.306], [3.0, 0.075, 12.832], [9.806, 3.302, 19.195], [7.851, 9.689, 13.364], [5.589, 8.604, 12.967], [4.677, 2.359, 9.1], [1.055, 6.583, 12.628]]}, "structure_after_r2SCAN": {"cell_angstrom": [10.5, 10.5, 30.0], "elements": "O O Si Si Si O O O Si O O Si O O Si O Si O Si Si O O O O O Si O Si O O O O Si O Si Si O O Si O O O O Si O O O O O O Si O O Si O O O O O O Si O Si O Si Si O O O Si Si O O O O O O O Hf O O Hf O Hf O Hf Hf O Hf O Hf Hf O O Hf O O O Hf O O O O O O Hf O O Hf O O Hf O O Hf O Hf O Hf O Hf Hf Hf O Hf O Hf O O O Hf O O O O O O O O O Hf O O Hf O Ba O Pa O O O O O Pa O Ba Pa Ba Ba Pa O O O O O O", "tags": "1110001110011001101110100001111000000010001001111010111100111110101110002211112111212211122112112221222112211121111121111221221112121211221111121111111111111111111111", "positions_angstrom": [[8.832, 10.358, 11.017], [10.407, 1.196, 9.431], [0.796, 5.78, 11.256], [5.177, 0.056, 6.912], [10.236, 8.836, 7.298], [8.065, 0.122, 8.611], [6.02, 9.791, 15.24], [1.871, 10.105, 10.364], [9.022, 9.363, 12.251], [1.141, 4.42, 7.691], [4.697, 5.555, 5.731], [2.001, 2.854, 11.793], [2.686, 1.769, 15.324], [2.021, 5.082, 5.326], [1.091, 3.98, 6.125], [10.427, 9.625, 12.986], [4.269, 7.648, 12.809], [6.965, 6.523, 6.874], [9.373, 10.457, 9.526], [4.69, 3.971, 9.248], [1.326, 6.229, 9.729], [5.476, 10.496, 8.475], [8.112, 6.807, 9.297], [4.266, 1.364, 6.513], [8.49, 2.088, 6.882], [3.159, 6.142, 5.857], [2.283, 10.496, 5.541], [5.319, 1.022, 9.714], [1.552, 4.367, 11.578], [2.124, 2.177, 10.358], [5.966, 4.032, 13.124], [9.384, 10.019, 6.502], [2.674, 8.983, 6.055], [4.204, 9.258, 6.632], [2.622, 1.268, 6.525], [8.585, 3.684, 6.538], [8.774, 4.814, 7.719], [2.877, 6.382, 7.444], [1.504, 0.965, 9.536], [6.706, 0.15, 6.305], [2.934, 7.616, 5.173], [1.292, 8.655, 6.886], [0.97, 2.176, 12.837], [8.154, 0.487, 7.033], [1.854, 2.555, 5.946], [8.902, 7.857, 11.655], [3.206, 4.548, 9.224], [1.499, 4.06, 18.832], [5.415, 4.265, 10.651], [9.471, 7.399, 7.105], [2.244, 2.447, 16.75], [7.084, 4.106, 5.947], [7.189, 5.934, 11.647], [6.666, 8.772, 14.161], [4.358, 0.237, 10.771], [6.408, 1.519, 10.812], [10.009, 3.853, 5.692], [5.543, 4.683, 8.095], [3.41, 8.299, 11.582], [9.698, 5.478, 10.984], [8.47, 6.513, 10.854], [2.147, 8.76, 17.62], [3.124, 9.868, 11.369], [2.164, 1.002, 8.085], [5.835, 5.129, 11.946], [2.068, 5.464, 8.507], [3.505, 2.855, 12.455], [4.624, 6.136, 12.316], [1.741, 1.29, 17.808], [8.352, 6.4, 7.737], [6.032, 5.204, 6.621], [10.206, 9.215, 8.878], [9.355, 2.991, 23.104], [1.849, 9.852, 22.485], [2.451, 10.04, 19.738], [2.182, 6.543, 18.828], [4.592, 0.281, 18.173], [7.771, 8.519, 21.031], [3.291, 8.252, 22.934], [1.181, 3.617, 16.287], [7.591, 4.081, 20.992], [3.507, 8.374, 19.143], [9.933, 8.335, 24.748], [5.726, 3.373, 21.643], [1.88, 1.257, 24.41], [3.06, 1.215, 22.747], [3.531, 1.426, 19.291], [5.037, 5.363, 21.86], [6.093, 9.934, 17.218], [4.109, 3.034, 22.9], [8.666, 1.072, 22.899], [0.682, -0.201, 20.79], [-0.06, 0.745, 15.735], [6.79, 4.408, 23.644], [5.933, 10.08, 21.677], [2.904, 7.734, 21.012], [9.746, 6.685, 22.863], [7.192, 7.398, 24.675], [5.917, 6.272, 23.723], [9.869, 8.481, 17.242], [9.86, 9.827, 22.608], [1.484, 3.207, 22.61], [1.96, 8.303, 24.564], [6.95, 1.646, 21.86], [3.53, 2.979, 17.636], [0.606, 6.578, 24.324], [1.703, 6.467, 22.625], [7.036, 0.036, 19.78], [6.018, 6.973, 20.729], [2.426, 4.791, 20.887], [1.872, 4.682, 24.633], [0.61, 5.312, 17.429], [4.768, 6.315, 19.277], [9.811, 1.386, 21.155], [3.495, 4.807, 18.824], [7.256, 8.46, 17.774], [8.699, 4.895, 22.865], [5.237, 8.8, 20.131], [0.788, 3.277, 20.599], [6.8, 1.716, 14.008], [1.13, 6.515, 20.602], [3.003, 4.828, 22.924], [0.491, 3.04, 24.304], [9.986, -0.088, 18.995], [8.362, 8.195, 23.27], [9.875, 1.075, 24.592], [0.662, 10.018, 17.249], [10.101, 4.852, 21.105], [10.112, 6.286, 19.07], [7.359, 9.988, 23.268], [2.957, 7.581, 16.189], [9.896, 4.866, 24.645], [7.383, 3.412, 18.397], [5.376, 8.043, 22.486], [7.396, 6.479, 22.279], [4.592, 3.333, 19.92], [3.921, 6.418, 23.985], [4.287, 10.176, 23.172], [1.229, 6.437, 15.916], [4.542, 1.009, 21.059], [8.614, 4.767, 19.338], [1.988, 1.617, 20.833], [4.6, 8.234, 17.207], [0.667, 9.925, 24.198], [7.485, 6.43, 19.355], [9.861, 7.476, 14.606], [3.58, 7.436, 14.252], [1.322, 0.443, 14.138], [3.618, 5.65, 16.791], [1.616, 9.258, 15.32], [0.196, 8.348, 20.479], [9.196, 4.999, 17.076], [7.19, 7.397, 14.77], [5.459, 1.927, 12.736], [7.571, 0.856, 17.335], [6.293, 6.168, 16.884], [8.839, 8.312, 19.127], [2.59, 4.845, 14.215], [8.62, 2.657, 15.854], [8.129, 1.608, 19.329], [3.012, 0.038, 12.837], [9.774, 2.993, 19.155], [7.902, 9.553, 13.395], [5.578, 8.582, 12.942], [4.68, 2.367, 9.074], [1.022, 6.596, 12.593]]}, "run_times": ["melt and quench of 2 cells with the learned potential PET-MAD, 64 runs (166 atoms): 2,533 to 7,048 s each on 4 vCPUs (AMD EPYC, Intel Xeon).", "r²SCAN relaxation, 128 runs (166 atoms): 292 to 1,799 s each on 16 vCPUs (AMD EPYC, Intel Xeon).", "HSE06 single point, 4 runs (166 atoms): 450 to 884 s each on 16 vCPUs (AMD EPYC, Intel Xeon)."]}